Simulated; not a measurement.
{"formula": "CsRb2TaPo4", "space_group": "I-42m", "property": "orbital make-up of the electronic states", "method": {"name": "r²SCAN+rVV10, with Löwdin's projections of the states", "program": "our DFT code", "known_error": "In our tests on 61 crystals, our DFT code and VASP agreed within 0.05 eV on a centre and 1 point on a share nine times in ten, but another choice of orbitals often changes a share by 10 to 60% of itself, and typically moves a centre by 0.1 eV, or by 0.3 for an early metal's d and 0.7 for a metal's p."}, "notes": ["Our DFT code projects the states on free atoms' orbitals, made orthogonal by Löwdin's method, and our own script averages over energy, so counts and shares are approximate.", "A shell's centre is the mean energy of the middle 80% of its filled states, over all its element's atoms, and its marks are the means around their 10% and 90% points. Its count includes its share of the bonds, so a formally empty shell has one too.", "Energies are from the valence-band top, and states are counted down to −17 eV. A shell may have gaps between its marks, so its centre is a mean and needn't be a level. Weight in a distant band can pull a mark far out, and the centre too.", "The shares of the highest filled and the lowest empty state are means over any states that are degenerate with them. Those within 0.3 eV can differ, since a flatter band nearby can outweigh that state.", "The rest of the states lies in shells that aren't named, such as most elements' outer s, or in no orbital, as between the atoms. Most metals' empty p shells aren't projected on, so their neighbours' counts and shares take in part of that weight.", "The empty d shell of Cs isn't projected on, so the other atoms' shares take in part of that weight.", "These states are calculated without spin–orbit coupling, which would split Cs 5p, Po 6p, Rb 4p and Ta 5d.", "The remaining notes are on the crystal's structure and ground state.", "One compound that might be among its lowest competing phases, Ta₂₁Po₁₃ (structure by analogy, space group P6mm, with 136 atoms in its primitive cell), went uncalculated, so the energy above the hull may be too low.", "Nearly all the compounds of Po from which the hull is built are copies of like elements' compounds, so a missing competing phase is likelier than usual.", "Without spin–orbit coupling, the gap in r²SCAN+rVV10 of a compound of Pb, Bi or Po can be far wider than the real one, as it is in PbTe and Bi₂Te₃.", "With spin–orbit coupling a gap in r²SCAN+rVV10 is usually too narrow, so it needn't be nearer the real one than the gap without."], "structure": {"cell": {"a": 8.872, "c": 9.256}, "sites": [["Cs", "2a", 0, 0, 0], ["Rb", "4c", 0, 0.5, 0], ["Ta", "2b", 0, 0, 0.5], ["Po", "8i", 0.1762, 0.1762, 0.3304]], "relaxed_in": "r²SCAN+rVV10", "starting_structure": "a guess, made by putting other elements into another crystal's structure, with its cell estimated from like compounds, by learned potentials and a fit to DFT's volumes"}, "values": {"filled_shells": {"Cs 5p": {"electrons_per_atom": 6.0, "centre_eV": -8.65, "lower_mark_eV": -8.7, "upper_mark_eV": -8.5}, "Rb 4p": {"electrons_per_atom": 6.0, "centre_eV": -11.27, "lower_mark_eV": -11.6, "upper_mark_eV": -11.1}, "Ta 5d": {"electrons_per_atom": 3.7, "centre_eV": -1.75, "lower_mark_eV": -4.5, "upper_mark_eV": -1.2}, "Po 6p": {"electrons_per_atom": 4.7, "centre_eV": -1.37, "lower_mark_eV": -2.5, "upper_mark_eV": -0.5}}, "shares_within_0.3_eV_of_the_valence_band_top_percent": {"Po 6p": 96, "Ta 5d": 1, "the rest": 3}, "shares_within_0.3_eV_of_the_conduction_band_bottom_percent": {"Ta 5d": 65, "Po 6p": 15, "the rest": 20}, "shares_of_the_highest_filled_state_percent": {"Po 6p": 98, "the rest": 2}, "shares_of_the_lowest_empty_state_percent": {"Ta 5d": 70, "Po 6p": 7, "the rest": 23}}, "ground_state": {"method": "r²SCAN+rVV10", "program": "our DFT code", "energy_above_hull_meV_per_atom": 24, "magnetic_order": "none"}, "notes_on_the_results": {"notes": ["The highest energy at which Cs 5p holds most of the states is −8.52 eV, and the next band begins 5.15 eV above that. The highest energy at which Rb 4p holds most of the states is −11.02 eV, and the next band begins 2.30 eV above that."]}, "run_times": {"this_property": ["Our DFT code, r²SCAN+rVV10 single point with density of states (8 atoms, 4×4×4 k-mesh, 9×9×9 k-mesh for the density of states): 17 s on 16 vCPUs (AMD EPYC)."]}}